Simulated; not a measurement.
{"formula": "Sr2TiPt4Ga3", "space_group": "P-4m2", "property": "orbital make-up of the electronic states", "method": {"name": "r²SCAN, with Löwdin's projections of the states", "program": "our DFT code", "known_error": "In our tests on 61 crystals, our DFT code and VASP agreed within 0.05 eV on a centre and 1 point on a share nine times in ten, but another choice of orbitals often changes a share by 10 to 60% of itself, and typically moves a centre by 0.1 eV, or by 0.3 for an early metal's d and 0.7 for a metal's p."}, "notes": ["Our DFT code projects the states on free atoms' orbitals, made orthogonal by Löwdin's method, and our own script averages over energy, so counts and shares are approximate.", "A shell's centre is the mean energy of the middle 80% of its filled states, over all its element's atoms, and its marks are the means around their 10% and 90% points. Its count includes its share of the bonds, so a formally empty shell has one too.", "Energies are from the Fermi level, and states are counted down to −12 eV, or −17 for Ti 3d, Ga 4s and Ga 4p. A shell may have gaps between its marks, so its centre is a mean and needn't be a level. Weight in a distant band can pull a mark far out, and the centre too.", "Densities of states are of both spins, and are converged to about 5%, except beside narrow peaks and in dips. Those at the Fermi level are averaged over about 0.1 eV, so beside a steep edge they take in its tail.", "The rest of the states lies in shells that aren't named, such as most elements' outer s, or in no orbital, as between the atoms. Most metals' empty p shells aren't projected on, so their neighbours' counts and shares take in part of that weight.", "The empty d shell of Sr is projected on for the shares, and not for the counts.", "The d shell of Sr is wide enough to take in part of the neighbours' states, so its weight at the Fermi level can be too high.", "These states are calculated without spin–orbit coupling, which would split Pt 5d."], "caution": "The crystal's structure or ground state is in some doubt; see the notes after the results.", "values": {"filled_shells": {"Ti 3d": {"electrons_per_atom": 2.8, "centre_eV": -2.2, "lower_mark_eV": -4.7, "upper_mark_eV": -0.2}, "Pt 5d": {"electrons_per_atom": 9.0, "centre_eV": -3.78, "lower_mark_eV": -5.2, "upper_mark_eV": -2.4}, "Ga 4s": {"electrons_per_atom": 1.4, "centre_eV": -6.82, "lower_mark_eV": -8.7, "upper_mark_eV": -1.7}, "Ga 4p": {"electrons_per_atom": 2.4, "centre_eV": -3.25, "lower_mark_eV": -5.7, "upper_mark_eV": -0.4}}, "states_at_the_fermi_level_per_eV_per_atom": 0.42, "mean_states_per_eV_per_atom_in_ranges_from_the_fermi_level": {"−1.5 to 0 eV": 0.41, "−0.3 to 0 eV": 0.56, "0 to 0.3 eV": 0.71, "0 to 1.5 eV": 0.62}, "shares_at_the_fermi_level_percent": {"Ti 3d": 28, "Ga 4p": 26, "Pt 5d": 17, "Sr 4d": 15, "Ga 4s": 3, "the rest": 10}, "states_at_the_fermi_level_per_eV_per_atom_of_its_element": {"Sr 4d": 0.33, "Ti 3d": 1.19, "Pt 5d": 0.18, "Ga 4s": 0.045, "Ga 4p": 0.37}}, "structure": {"cell": {"a": 4.21, "c": 11.088}, "sites": [["Sr", "2g", 0, 0.5, 0.2565], ["Ti", "1a", 0, 0, 0], ["Pt", "1c", 0.5, 0.5, 0.5], ["Pt", "1d", 0, 0, 0.5], ["Pt", "2g", 0, 0.5, 0.8628], ["Ga", "1b", 0.5, 0.5, 0], ["Ga", "2g", 0, 0.5, 0.6294]], "relaxed_in": "r²SCAN", "starting_structure": "a calculated one from the Alexandria database"}, "ground_state": {"method": "r²SCAN", "program": "our DFT code", "energy_above_hull_meV_per_atom": 33, "magnetic_order": "antiferromagnetic"}, "notes_on_the_results": {"notes": ["Within 1.5 eV of the Fermi level the density of states, per eV and atom and averaged over about 0.1 eV, is highest (0.96) at +0.25 eV. It stays above half of that from +0.08 to +0.78 eV. Within 1.5 eV of the Fermi level it is lowest (0.24) at −1.40 eV.", "The remaining notes are on the crystal's structure and ground state.", "DFT often gives a metal weak moments that the real one lacks, so this one's may not be real.", "Spin–orbit coupling takes the ground state's density of states at the Fermi level from 0.42 to 0.51 per eV per atom.", "Spin–orbit coupling takes the ground state's largest spin moment from 0.30 to 0.19 μB."]}, "run_times": {"this_property": ["Our DFT code, r²SCAN single point with density of states, 2 runs (20 atoms, 6×6×6 k-mesh, 12×12×12 k-mesh for the density of states, spin-polarised): 6.6 to 8.4 min each on 16 vCPUs (AMD EPYC).", "Of these, the runs added for the analysis of the shells (methods run: r²SCAN) used 1.8 vCPU-hours.", "Of these, the runs added for the analysis of the Fermi level (methods run: r²SCAN) used 2.2 vCPU-hours.", "A calculation may also rest on runs that weren't added for it."]}}